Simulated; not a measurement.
{"formula": "Hf3ZrO8", "space_group": "P-1", "property": "vacancy", "of": {"defect": "Hf vacancy", "site": ["Hf", "2i", 0.2232, 0.2082, 0.4791], "charge": 0}, "method": {"name": "r²SCAN supercell, relaxed in a fixed cell", "program": "dft", "known_error": "In 25 pure metals the vacancy's energy was 0.3 eV from the measured one on average and up to 1.1 eV off, and five vacancies other than O's in compounds with a gap were 0.2 to 1.1 eV too low; no alloy or metallic compound was checked, and of magnetic compounds only two oxides, whose O vacancies were 0.3 and 0.9 eV too high."}, "notes": ["Those differ slightly, which adds to the error of any difference between the runs, and can by itself fail a check.", "It is in a supercell of 96 atoms that repeats every 10.6 Å.", "In the compound the chemical potential of Hf is at most its element's, and wherever it is lower, the vacancy costs less by as much.", "Only the neutral defect was calculated, though in a crystal with a gap a charged one may cost less.", "An element's sites are numbered in the order in which the structure lists them.", "The values leave out spin–orbit coupling.", "The remaining notes are on the crystal's structure and ground state.", "The gap in r²SCAN is typically 20 to 30% too narrow, by our tests."], "values": {"formation_energy_with_its_atom_put_in_its_element_eV": 15.37, "element_as": "hcp Hf (space group P6_3/mmc)", "change_of_net_moment_muB": 0.0}, "structure": {"cell": {"a": 5.124, "b": 5.304, "c": 10.385, "alpha": 89.94, "beta": 89.92, "gamma": 80.54}, "sites": [["Hf", "2i", 0.2232, 0.2082, 0.4791], ["Hf", "2i", 0.2236, 0.2084, 0.9794], ["Hf", "2i", 0.2244, 0.7089, 0.7712], ["Zr", "2i", 0.224, 0.7088, 0.2711], ["O", "2i", 0.0497, 0.9791, 0.1281], ["O", "2i", 0.0504, 0.4769, 0.1206], ["O", "2i", 0.0526, 0.9777, 0.6284], ["O", "2i", 0.0536, 0.4797, 0.6207], ["O", "2i", 0.4289, 0.3458, 0.8335], ["O", "2i", 0.4303, 0.342, 0.3333], ["O", "2i", 0.4306, 0.844, 0.4175], ["O", "2i", 0.4314, 0.8451, 0.9164]], "relaxed_in": "r²SCAN", "starting_structure": "an ordered model of a disordered alloy, made by putting other elements into a structure from the Materials Project or the Crystallography Open Database and relaxing it with the learned potential PET-OMat"}, "ground_state": {"method": "r²SCAN", "program": "dft", "energy_above_hull_meV_per_atom": 0, "magnetic_order": "none"}, "notes_on_the_results": {"notes": ["Of the sites that DFT relaxed, the cheapest is Hf1. With no atom moved, it would take 20.48 eV in a run without spin, and perhaps far less with spin.", "Relaxing moves the nearest atoms: 7 O by between 1.06 Å inwards and 0.24 Å outwards. That counts only the distance from the site, and the whole move is up to 1.63 Å. The distances that shorten by 0.4 Å or more, to under 3.6 Å, are 1 O–O from 2.82 to 1.42 Å, 1 O–O from 2.56 to 1.45 Å, 1 Hf–O from 3.92 to 3.19 Å, 1 O–Zr from 4.54 to 3.31 Å, 1 O–Zr from 4.53 to 3.44 Å, 1 O–O from 2.78 to 2.33 Å and 2 more, which may include new bonds.", "The crystal's gap in r²SCAN is 4.43 eV, and the vacancy leaves 2.0 empty states in it, about 4.0 eV above the valence band. Its filled levels lie up to about 0.2 eV above the valence band.", "A learned potential (PET-OMat) gave DFT its first guesses. It also pushed the atoms around this vacancy to look for other minima, and the lowest that it reached in that way led DFT to the form that counts. Such a search can miss a still lower one. 18 further starting structures for DFT had a new bond or two between the vacancy's anions. Those gave no clearly lower form. Also relaxed: Hf3 from a pushed guess, 0.04 eV higher (its largest move is O's 1.67 Å and its shortest new contact is O–O at 1.42 Å); Hf2 from a pushed guess, 0.06 eV higher (its largest move is O's 1.67 Å and its shortest new contact is O–O at 1.42 Å); Hf1 from a starting structure with bonded anions, 0.68 eV higher (its largest move is O's 1.71 Å, its shortest new contact is O–O at 1.44 Å and its highest filled level lies about 0.3 eV above the valence band); Hf3 from a starting structure with bonded anions, 0.70 eV higher; Hf2 from a starting structure with bonded anions, 0.80 eV higher; Hf1 from a starting structure with bonded anions, 1.91 eV higher; Hf2 from a starting structure with bonded anions, 2.02 eV higher; Hf1 from a starting structure with bonded anions, 2.04 eV higher; Hf3 from a starting structure with bonded anions, 2.08 eV higher; Hf3 from the undistorted crystal, 2.24 eV higher; Hf2 from the undistorted crystal, 2.32 eV higher; Hf1 from the undistorted crystal, 2.37 eV higher; and 7 more."]}, "run_times": {"this_property": ["The learned potential PET-OMat, relaxations of a supercell with a vacancy (95 atoms, 3 defect positions): 2.0 min on 16 vCPUs (Intel Xeon).", "r²SCAN relaxation in a fixed cell, 34 runs (8 k-points): from 72 s (96 atoms, 6 steps) to 6.2 min (95 atoms, spin-polarised, 12 steps) on 16 vCPUs (AMD EPYC), summing to 2.0 h.", "r²SCAN single point, 59 runs: from 12 s (24 atoms, 72 k-points) to 3.4 min (95 atoms, 8 k-points, spin-polarised) on 16 vCPUs (AMD EPYC), summing to 95 min.", "r²SCAN single point (24 atoms, 32 k-points): 18 s on 4 vCPUs (AMD EPYC).", "r²SCAN single point, 3 runs (95 atoms, 8 k-points, spin-polarised): 5.5 to 6.7 min each on 16 vCPUs (AMD EPYC), summing to 18 min.", "Together these used 62 vCPU-hours.", "Its runs, timed or not, include those on the perfect crystal, but not any shared ones behind its element's energy."]}}